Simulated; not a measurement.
{"material": "amorphous SiO₂/largely crystalline HfO₂ with an oxide layer of 75% W and 25% Ce", "family": "dipole layers between amorphous silica and largely crystalline hafnia", "design": {"dopant": "W", "codopant": "Ce", "share": 25}, "added_cations_1e14_per_cm2": {"Ce": 1.81, "W": 5.44}, "method": "Learned potentials made this structure. NEP89 quenched the two films, and PET-MAD relaxed them, and then, with every mass set to 25 u, melted the middle of the stack at 5000 K, held it at 3200 K for 4.5 ps, cooled it to 1400 K in 9 ps and then to 100 K, and relaxed it. r²SCAN at 500 eV (PAW, Γ point, dipole correction) then relaxed it for up to 12 steps, towards 0.12 eV/Å. Atoms tagged 0 stayed where the potentials put them, and those tagged 2 moved as one body. The undoped stacks' and crystalline oxides' values were calculated beforehand in the DFT code, with the same PAW files. A threshold shift is the vacuum step of a blank, which is the same stack with a layer of HfO₂, less this stack's.", "check_against_measurements": "This method missed its check: for six elements, differences between mean shifts were 0.32 V off, where 0.25 was allowed and predicting no change gives 0.44. That supports a large change's direction, and not its size. The other quantities are unchecked. No measured shift was compared for Ce. No measured shift was compared for W.", "limits": "There is no silicon channel, gate metal or fixed charge, and the layer was put at the interface by hand. The potentials have no explicit long-range electrostatics. PET-MAD's energies favour large dipoles more than r²SCAN's do, so it probably exaggerates differences between layers. The slab's free faces can set its gap. The melt's height is fixed by an assumed volume for each oxide, which the added thickness mostly repeats.", "note": "This is one small glass. Its step scatters from glass to glass by 0.6 to 1.2 V, depending on the layer, so only the mean of many is a prediction. A state's shares are as the DFT code divides it among the atoms, and another division would give other shares.", "zero_of_the_shifts": "The blank only adds HfO₂ to HfO₂, which should shift nothing, yet its vacuum step lies 0.26 ± 0.05 V from that of the stack with no layer, for an unknown cause. So the zero of these shifts is unsure by about that much, and those from the blank were mostly more negative than the measured ones.", "threshold_shift_of_all_cells_V": {"mean": -0.38, "standard_error": 0.066, "cells": 123, "mean_from_the_stack_with_no_layer": -0.108}, "r2SCAN": {"vacuum_step_hafnia_less_silica_eV": -2.241, "slab_gap_eV": 1.458, "highest_filled_state_shares": {"O": 0.95, "Si": 0.02, "Hf": 0.0, "W": 0.01, "Ce": 0.02}, "lowest_empty_state_shares": {"O": 0.02, "Si": 0.0, "Hf": 0.0, "W": 0.0, "Ce": 0.97}, "threshold_shift_V": 0.78, "largest_force_left_eV_per_angstrom": 0.059, "dopants": {"Ce": {"effective_coordination_number": 4.69, "oxygen_bond_angstrom": 2.211, "share_of_its_oxygens_on_Si": 0.73, "share_of_its_oxygens_on_Hf": 0.0}, "W": {"effective_coordination_number": 4.32, "oxygen_bond_angstrom": 1.825, "share_of_its_oxygens_on_Si": 0.18, "share_of_its_oxygens_on_Hf": 0.54}}, "Si_O_Si_bridges": 43, "oxygens_on_one_Si": 11, "O_O_bonds": 0}, "structure_from_the_learned_potentials": {"cell_angstrom": [10.5, 10.5, 31.0], "elements": "O Si O O O O O O O O O O O Si Si Si O O Si Si O O O O Si Si O Si Si O Si O Si O O O O Si O Si Si O O O Si O O O O O Si O O O O O O O Si O Si O Si O O Si Si Si Si O O O Hf O O Hf Hf O O O O O O O O O O O O Hf O O O Hf O Hf O O O O O O Hf O Hf O O Hf Hf Hf O O Hf O O O Hf Hf O O O O Hf O Hf Hf O Hf O Hf O Hf O O Hf Hf O O O Hf O O O Hf O W W W O O O O O O O O O O Ce O O O Ce W O W O O O O O W O O", "tags": "011001110001000011001101111100011001001110000010100101100001111000110011111211222221112122211112112122211122112122221122112121221122211222111212111111111111111111111111111111", "positions_angstrom": [[9.02, 7.674, 6.343], [6.444, 2.983, 14.065], [3.481, 7.019, 11.061], [6.569, 7.898, 8.953], [5.704, 0.952, 7.995], [5.03, 6.451, 13.243], [5.561, 4.233, 14.603], [2.366, 1.84, 9.926], [7.184, 9.766, 6.405], [5.627, 4.313, 5.777], [6.888, 3.154, 7.662], [1.202, 3.285, 11.933], [9.786, 10.264, 6.303], [10.114, 6.482, 6.681], [3.222, 9.884, 6.623], [6.782, 3.162, 6.033], [9.338, 6.507, 20.412], [0.209, 3.944, 21.773], [4.653, 4.762, 7.043], [9.652, 3.538, 6.318], [5.924, 6.226, 10.756], [0.936, 7.617, 11.012], [3.261, 10.345, 8.175], [5.609, 2.701, 10.047], [3.646, 5.624, 17.088], [2.089, 6.812, 10.233], [2.118, 9.822, 10.449], [1.201, 9.893, 11.796], [9.175, 4.836, 8.94], [6.327, 1.685, 5.543], [5.993, 0.391, 6.471], [7.554, 9.949, 10.636], [5.199, 5.806, 14.725], [0.166, 2.249, 6.176], [3.303, 5.57, 6.618], [6.278, 3.018, 12.45], [5.41, 5.811, 8.008], [2.508, 6.942, 7.035], [6.356, 6.408, 15.722], [5.006, 3.112, 11.49], [7.873, 8.635, 9.687], [2.224, 7.022, 8.628], [3.272, 8.268, 6.543], [9.987, 6.098, 8.273], [8.67, 9.215, 6.834], [1.891, 0.118, 6.002], [8.624, 7.592, 10.683], [4.352, 3.371, 7.879], [8.432, 9.079, 13.036], [10.084, 5.055, 5.871], [0.534, 0.724, 6.705], [9.779, 4.256, 10.316], [1.067, 7.062, 6.324], [3.784, 6.058, 15.52], [3.798, 2.152, 11.98], [8.748, 9.251, 8.455], [8.274, 3.358, 5.462], [9.363, 3.619, 7.901], [5.638, 2.512, 8.468], [1.433, 0.944, 12.306], [8.578, 10.199, 11.875], [4.247, 4.538, 11.569], [0.514, 4.633, 11.291], [4.597, 10.316, 5.903], [0.81, 0.624, 8.335], [6.348, 6.304, 9.208], [2.262, 2.095, 11.524], [4.642, 6.102, 11.702], [2.168, 0.381, 9.225], [7.698, 5.417, 9.203], [10.373, 5.376, 12.564], [1.692, 5.244, 10.392], [7.322, 7.607, 19.991], [3.976, 9.422, 18.632], [7.141, 6.187, 21.653], [1.964, 0.804, 25.106], [1.85, 10.3, 21.423], [2.065, 3.536, 19.96], [3.713, 7.203, 25.537], [3.713, 10.01, 25.478], [7.212, 10.012, 25.486], [7.215, 1.953, 25.536], [3.714, 4.76, 25.483], [7.341, 8.905, 21.793], [7.154, 3.596, 21.884], [3.772, 3.653, 21.895], [8.954, 4.807, 23.53], [1.693, 9.019, 19.65], [8.962, 7.528, 23.722], [8.963, 0.806, 25.108], [5.462, 10.055, 23.524], [7.782, 7.155, 17.985], [10.479, 8.021, 14.978], [5.469, 9.964, 21.457], [3.869, 6.034, 21.012], [1.964, 6.055, 25.11], [6.78, 1.578, 18.069], [3.077, 1.847, 14.62], [8.953, 10.056, 23.524], [8.808, 3.594, 20.019], [7.212, 4.762, 25.491], [5.463, 4.806, 23.529], [5.465, 0.805, 25.11], [8.034, 3.088, 14.369], [5.548, 4.92, 21.26], [5.435, 0.813, 19.98], [3.713, 1.951, 25.536], [0.214, 3.391, 24.01], [0.105, 2.478, 20.163], [2.172, 4.893, 21.414], [1.961, 4.802, 23.528], [0.234, 1.074, 21.714], [3.716, 8.64, 24.007], [1.964, 2.276, 23.718], [5.464, 7.528, 23.725], [1.961, 10.051, 23.523], [3.478, 7.748, 19.896], [8.743, 4.922, 21.491], [0.211, 10.01, 25.476], [0.214, 7.203, 25.536], [9.065, 1.139, 19.816], [0.221, 8.936, 21.849], [0.214, 8.64, 24.006], [7.241, 0.874, 21.608], [7.214, 3.396, 24.013], [9.01, 10.299, 21.391], [7.215, 7.204, 25.538], [3.714, 3.392, 24.01], [1.736, 1.042, 19.611], [7.238, 2.187, 20.073], [0.215, 1.951, 25.535], [8.962, 6.057, 25.113], [5.466, 2.278, 23.724], [0.288, 3.583, 15.304], [2.351, 10.422, 17.957], [5.465, 6.056, 25.114], [8.964, 2.28, 23.722], [0.212, 4.761, 25.481], [1.489, 6.654, 20.595], [3.731, 2.22, 20.067], [2.74, 9.892, 15.693], [1.964, 7.525, 23.72], [3.577, 0.911, 21.566], [7.213, 8.645, 24.01], [9.158, 8.924, 19.805], [5.63, 0.185, 18.056], [0.133, 7.734, 19.767], [1.13, 3.272, 16.816], [6.705, 9.414, 18.674], [8.623, 1.238, 12.355], [1.347, 9.08, 13.189], [5.802, 1.605, 14.612], [2.443, 4.497, 17.114], [7.857, 4.438, 17.286], [5.246, 10.296, 16.326], [0.671, 9.636, 17.019], [1.66, 1.616, 16.845], [4.229, 10.139, 13.323], [9.841, 2.39, 13.581], [5.406, 8.182, 20.401], [5.446, 3.355, 19.946], [3.509, 8.897, 21.798], [9.838, 7.547, 12.495], [6.781, 5.734, 17.475], [3.317, 6.753, 18.167], [0.85, 9.526, 15.206], [10.392, 0.449, 14.711], [10.127, 9.856, 11.348], [3.911, 1.379, 18.135], [0.225, 7.215, 18.165], [6.328, 5.825, 19.406], [4.219, 0.552, 14.762], [0.012, 3.279, 18.161], [5.032, 4.886, 17.447]]}, "structure_after_r2SCAN": {"cell_angstrom": [10.5, 10.5, 31.0], "elements": "O Si O O O O O O O O O O O Si Si Si O O Si Si O O O O Si Si O Si Si O Si O Si O O O O Si O Si Si O O O Si O O O O O Si O O O O O O O Si O Si O Si O O Si Si Si Si O O O Hf O O Hf Hf O O O O O O O O O O O O Hf O O O Hf O Hf O O O O O O Hf O Hf O O Hf Hf Hf O O Hf O O O Hf Hf O O O O Hf O Hf Hf O Hf O Hf O Hf O O Hf Hf O O O Hf O O O Hf O W W W O O O O O O O O O O Ce O O O Ce W O W O O O O O W O O", "tags": "011001110001000011001101111100011001001110000010100101100001111000110011111211222221112122211112112122211122112122221122112121221122211222111212111111111111111111111111111111", "positions_angstrom": [[9.02, 7.674, 6.343], [6.264, 2.83, 14.041], [3.477, 7.03, 11.053], [6.569, 7.898, 8.953], [5.704, 0.952, 7.995], [4.972, 6.32, 13.217], [5.373, 4.064, 14.601], [2.334, 1.837, 9.936], [7.184, 9.766, 6.405], [5.627, 4.313, 5.777], [6.888, 3.154, 7.662], [1.114, 3.231, 11.935], [9.786, 10.264, 6.303], [10.114, 6.482, 6.681], [3.222, 9.884, 6.623], [6.782, 3.162, 6.033], [9.124, 6.289, 20.378], [-0.018, 3.709, 21.685], [4.653, 4.762, 7.043], [9.652, 3.538, 6.318], [5.898, 6.189, 10.747], [1.012, 7.835, 11.094], [3.261, 10.345, 8.175], [5.535, 2.631, 10.051], [3.462, 5.438, 16.997], [2.065, 6.908, 10.251], [2.139, 9.808, 10.415], [1.124, 9.648, 11.696], [9.175, 4.836, 8.94], [6.327, 1.685, 5.543], [5.993, 0.391, 6.471], [7.465, 9.913, 10.591], [5.052, 5.645, 14.687], [0.166, 2.249, 6.176], [3.303, 5.57, 6.618], [6.15, 2.966, 12.434], [5.41, 5.811, 8.008], [2.508, 6.942, 7.035], [6.218, 6.231, 15.682], [4.881, 3.052, 11.463], [7.859, 8.627, 9.657], [2.224, 7.022, 8.628], [3.272, 8.268, 6.543], [9.987, 6.098, 8.273], [8.67, 9.215, 6.834], [1.891, 0.118, 6.002], [8.609, 7.573, 10.661], [4.352, 3.371, 7.879], [8.286, 9.082, 13.007], [10.084, 5.055, 5.871], [0.534, 0.724, 6.705], [9.749, 4.248, 10.329], [1.067, 7.062, 6.324], [3.623, 5.917, 15.447], [3.678, 2.123, 12.03], [8.748, 9.251, 8.455], [8.274, 3.358, 5.462], [9.363, 3.619, 7.901], [5.638, 2.512, 8.468], [1.291, 0.802, 12.217], [8.488, 10.161, 11.817], [4.155, 4.499, 11.47], [0.458, 4.616, 11.333], [4.597, 10.316, 5.903], [0.81, 0.624, 8.335], [6.348, 6.304, 9.208], [2.147, 1.994, 11.542], [4.596, 6.043, 11.657], [2.168, 0.381, 9.225], [7.698, 5.417, 9.203], [10.306, 5.373, 12.595], [1.573, 5.38, 10.491], [7.098, 7.36, 19.931], [3.755, 9.209, 18.563], [6.908, 5.941, 21.581], [1.729, 0.575, 25.02], [1.622, 10.076, 21.342], [1.846, 3.302, 19.874], [3.478, 6.974, 25.452], [3.478, 9.78, 25.392], [6.977, 9.782, 25.4], [6.98, 1.724, 25.451], [3.478, 4.531, 25.398], [7.124, 8.668, 21.706], [6.92, 3.354, 21.802], [3.544, 3.418, 21.812], [8.718, 4.578, 23.444], [1.465, 8.782, 19.569], [8.727, 7.299, 23.636], [8.728, 0.577, 25.022], [5.227, 9.826, 23.439], [7.634, 6.888, 17.956], [10.176, 7.935, 14.912], [5.236, 9.73, 21.366], [3.641, 5.784, 20.903], [1.729, 5.825, 25.025], [6.556, 1.318, 17.991], [2.851, 1.734, 14.632], [8.717, 9.826, 23.438], [8.567, 3.348, 19.946], [6.976, 4.533, 25.406], [5.227, 4.577, 23.443], [5.23, 0.576, 25.024], [7.858, 2.903, 14.365], [5.317, 4.675, 21.174], [5.197, 0.567, 19.894], [3.478, 1.722, 25.45], [-0.021, 3.162, 23.924], [-0.124, 2.249, 20.086], [1.947, 4.655, 21.325], [1.726, 4.573, 23.442], [0.002, 0.851, 21.64], [3.48, 8.411, 23.921], [1.729, 2.047, 23.633], [5.228, 7.298, 23.639], [1.726, 9.822, 23.437], [3.259, 7.517, 19.82], [8.513, 4.681, 21.408], [-0.024, 9.781, 25.39], [-0.021, 6.974, 25.45], [8.846, 0.902, 19.732], [-0.008, 8.702, 21.764], [-0.021, 8.41, 23.92], [7.005, 0.628, 21.513], [6.978, 3.167, 23.927], [8.782, 10.068, 21.303], [6.98, 6.975, 25.453], [3.479, 3.162, 23.924], [1.506, 0.812, 19.542], [7.007, 1.942, 19.98], [-0.02, 1.722, 25.449], [8.727, 5.828, 25.028], [5.231, 2.049, 23.638], [0.062, 3.438, 15.267], [2.124, 10.208, 17.87], [5.229, 5.826, 25.028], [8.728, 2.05, 23.636], [-0.023, 4.532, 25.395], [1.266, 6.42, 20.532], [3.506, 1.981, 19.97], [2.515, 9.773, 15.674], [1.728, 7.296, 23.635], [3.347, 0.678, 21.481], [6.978, 8.416, 23.924], [8.947, 8.697, 19.707], [5.405, -0.075, 17.969], [-0.085, 7.507, 19.696], [0.92, 3.117, 16.779], [6.472, 9.149, 18.586], [8.496, 1.214, 12.26], [1.191, 9.047, 13.247], [5.589, 1.449, 14.538], [2.273, 4.302, 17.02], [7.646, 4.17, 17.227], [5.044, 10.082, 16.228], [0.437, 9.459, 16.967], [1.404, 1.452, 16.84], [3.921, 10.051, 13.266], [9.686, 2.271, 13.542], [5.178, 7.936, 20.344], [5.219, 3.114, 19.857], [3.271, 8.665, 21.716], [9.659, 7.5, 12.55], [6.608, 5.498, 17.419], [3.107, 6.553, 18.08], [0.619, 9.409, 15.14], [10.175, 0.357, 14.684], [10.016, 9.784, 11.326], [3.698, 1.153, 18.038], [0.013, 6.95, 18.106], [6.107, 5.588, 19.333], [3.985, 0.428, 14.722], [-0.196, 3.184, 18.122], [4.843, 4.696, 17.357]]}, "run_times": ["melt and quench of 2 cells with the learned potential PET-MAD, 64 runs (174 atoms): 2,205 to 5,605 s each on 4 vCPUs (AMD EPYC, Intel Xeon).", "r²SCAN relaxation, 128 runs (174 atoms): 479 to 16,549 s each on 16 vCPUs (AMD EPYC, Intel Xeon).", "HSE06 single point, 4 runs (174 atoms): 662 to 1,140 s each on 16 vCPUs (AMD EPYC, Intel Xeon)."]}